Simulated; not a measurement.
{"formula": "SrAgScF6", "space_group": "P-31c", "property": "infrared spectrum", "method": {"name": "r²SCAN, from the harmonic vibrations at Γ and the Born charges", "program": "dft", "known_error": "In our tests of r²SCAN on 200 measured infrared and Raman lines of 41 crystals, half of the frequencies were within 1.6% and nine in ten within 7%, soft ones worst, but no intensity was compared with a measurement."}, "notes": ["By symmetry, the optical modes are 3A1g + 8Eg, seen in Raman spectra alone; 5A2u + 9Eu, seen in infrared spectra alone; and 4A1u + 5A2g, seen in neither.", "Only a few kinds of bond are examined in naming a mode's motion, so it may also stretch others.", "The lines are at their harmonic, transverse frequencies, and a negative one is imaginary. Stability away from Γ wasn't calculated. Intensities are areas, averaged over directions and for a mole of the formula as it's written. A relative one has the largest as 100, and is null where symmetry forbids the line. Brackets give the direction of the field that is absorbed. Only the main shares of the kinetic energy are given.", "The remaining notes are on the crystal's structure and ground state.", "r²SCAN puts Cu's and Ag's filled d levels too high, so such a compound's gap is typically 1 to 2 eV too narrow, and can close."], "caution": "Some of these results are doubtful; see the notes after them.", "values": {"infrared_active_lines": 14, "strongest_line_cm-1": 440, "its_intensity_km_per_mol": 1154, "total_intensity_km_per_mol": 2643, "highest_polar_longitudinal_frequency_cm-1": 550, "lines": [{"frequency_cm-1": -9, "symmetry": "A2u (∥ c)", "relative_intensity": 3, "raman_active": false, "kinetic_energy": "F 51%, Ag 40%"}, {"frequency_cm-1": 33, "symmetry": "A2g", "relative_intensity": null, "raman_active": false, "kinetic_energy": "Ag 93%"}, {"frequency_cm-1": 54, "symmetry": "Eu (⊥ c)", "relative_intensity": 2, "raman_active": false, "kinetic_energy": "F 86%", "motion": "turns ScF₆ groups"}, {"frequency_cm-1": 68, "symmetry": "Eg", "relative_intensity": null, "raman_active": true, "kinetic_energy": "Ag 71%, F 24%"}, {"frequency_cm-1": 79, "symmetry": "A2g", "relative_intensity": null, "raman_active": false, "kinetic_energy": "F 74%, Sc 23%", "motion": "shifts ScF₆ groups"}, {"frequency_cm-1": 82, "symmetry": "A2u (∥ c)", "relative_intensity": 3, "raman_active": false, "kinetic_energy": "Sr 42%, F 28%, Ag 27%"}, {"frequency_cm-1": 82, "symmetry": "Eg", "relative_intensity": null, "raman_active": true, "kinetic_energy": "F 94%", "motion": "turns ScF₆ groups"}, {"frequency_cm-1": 99, "symmetry": "Eu (⊥ c)", "relative_intensity": 0, "raman_active": false, "kinetic_energy": "Sr 49%, Ag 36%"}, {"frequency_cm-1": 132, "symmetry": "Eu (⊥ c)", "relative_intensity": 12, "raman_active": false, "kinetic_energy": "F 84%", "motion": "bends ScF₆ groups"}, {"frequency_cm-1": 140, "symmetry": "Eu (⊥ c)", "relative_intensity": 0, "raman_active": false, "kinetic_energy": "Sr 64%, Ag 20%, F 16%"}, {"frequency_cm-1": 144, "symmetry": "A1u", "relative_intensity": null, "raman_active": false, "kinetic_energy": "Sr 86%"}, {"frequency_cm-1": 146, "symmetry": "Eg", "relative_intensity": null, "raman_active": true, "kinetic_energy": "F 80%, Ag 19%", "motion": "bends ScF₆ groups"}, {"frequency_cm-1": 181, "symmetry": "Eg", "relative_intensity": null, "raman_active": true, "kinetic_energy": "F 75%, Sc 19%"}, {"frequency_cm-1": 198, "symmetry": "A1u", "relative_intensity": null, "raman_active": false, "kinetic_energy": "F 98%", "motion": "bends ScF₆ groups"}, {"frequency_cm-1": 200, "symmetry": "Eu (⊥ c)", "relative_intensity": 28, "raman_active": false, "kinetic_energy": "F 60%, Sr 32%"}, {"frequency_cm-1": 213, "symmetry": "A2u (∥ c)", "relative_intensity": 13, "raman_active": false, "kinetic_energy": "F 83%, Sr 15%"}, {"frequency_cm-1": 216, "symmetry": "A2g", "relative_intensity": null, "raman_active": false, "kinetic_energy": "F 78%, Sc 21%", "motion": "turns ScF₆ groups"}, {"frequency_cm-1": 220, "symmetry": "A1g", "relative_intensity": null, "raman_active": true, "kinetic_energy": "F 100%", "motion": "bends ScF₆ groups"}, {"frequency_cm-1": 225, "symmetry": "Eu (⊥ c)", "relative_intensity": 0, "raman_active": false, "kinetic_energy": "F 82%, Sc 15%", "motion": "bends ScF₆ groups"}, {"frequency_cm-1": 235, "symmetry": "Eg", "relative_intensity": null, "raman_active": true, "kinetic_energy": "F 83%, Sc 16%", "motion": "bends ScF₆ groups"}, {"frequency_cm-1": 240, "symmetry": "A2u (∥ c)", "relative_intensity": 0, "raman_active": false, "kinetic_energy": "F 50%, Sc 32%, Sr 17%", "motion": "bends ScF₆ groups"}, {"frequency_cm-1": 242, "symmetry": "A2g", "relative_intensity": null, "raman_active": false, "kinetic_energy": "F 83%", "motion": "bends ScF₆ groups"}, {"frequency_cm-1": 269, "symmetry": "Eg", "relative_intensity": null, "raman_active": true, "kinetic_energy": "F 85%", "motion": "bends ScF₆ groups"}, {"frequency_cm-1": 272, "symmetry": "Eu (⊥ c)", "relative_intensity": 20, "raman_active": false, "kinetic_energy": "F 72%, Sc 19%", "motion": "bends ScF₆ groups"}, {"frequency_cm-1": 281, "symmetry": "A1g", "relative_intensity": null, "raman_active": true, "kinetic_energy": "F 100%", "motion": "bends ScF₆ groups"}, {"frequency_cm-1": 300, "symmetry": "A1u", "relative_intensity": null, "raman_active": false, "kinetic_energy": "F 90%", "motion": "bends ScF₆ groups"}, {"frequency_cm-1": 382, "symmetry": "Eu (⊥ c)", "relative_intensity": 0, "raman_active": false, "kinetic_energy": "F 99%", "motion": "stretches Sc–F antisymmetrically"}, {"frequency_cm-1": 388, "symmetry": "Eg", "relative_intensity": null, "raman_active": true, "kinetic_energy": "F 100%", "motion": "stretches Sc–F antisymmetrically"}, {"frequency_cm-1": 430, "symmetry": "A2u (∥ c)", "relative_intensity": 47, "raman_active": false, "kinetic_energy": "F 57%, Sc 43%", "motion": "stretches Sc–F antisymmetrically"}, {"frequency_cm-1": 440, "symmetry": "Eu (⊥ c)", "relative_intensity": 100, "raman_active": false, "kinetic_energy": "F 58%, Sc 42%", "motion": "stretches Sc–F antisymmetrically"}, {"frequency_cm-1": 447, "symmetry": "Eg", "relative_intensity": null, "raman_active": true, "kinetic_energy": "F 58%, Sc 42%", "motion": "stretches Sc–F antisymmetrically"}, {"frequency_cm-1": 502, "symmetry": "A1u", "relative_intensity": null, "raman_active": false, "kinetic_energy": "F 98%", "motion": "stretches Sc–F symmetrically"}, {"frequency_cm-1": 502, "symmetry": "A1g", "relative_intensity": null, "raman_active": true, "kinetic_energy": "F 100%", "motion": "stretches Sc–F symmetrically"}, {"frequency_cm-1": 530, "symmetry": "A2g", "relative_intensity": null, "raman_active": false, "kinetic_energy": "F 60%, Sc 39%", "motion": "stretches Sc–F antisymmetrically"}]}, "structure": {"cell": {"a": 5.817, "c": 10.055}, "sites": [["Ag", "2c", "1/3", "2/3", 0.25], ["Sr", "2b", 0, 0, 0], ["Sc", "2d", "2/3", "1/3", 0.25], ["F", "12i", 0.0562, 0.3716, 0.6358]], "relaxed_in": "r²SCAN", "starting_structure": "a calculated one from the Alexandria database"}, "ground_state": {"method": "r²SCAN", "program": "dft", "energy_above_hull_meV_per_atom": 60, "magnetic_order": "none"}, "notes_on_the_results": {"notes": ["The Born charges, as means over directions and each element's atoms, are 1.26 for Ag, 2.55 for Sr, 3.52 for Sc and −1.22 for F. A line's dipole needn't follow from the mean Born charges, since their principal values run from −1.80 to −0.69 for F.", "The lowest vibration at Γ, at 9i cm⁻¹, is too near zero to tell whether the crystal would distort."]}, "run_times": {"this_property": ["r²SCAN DFPT Γ-point phonons, permittivity and Born charges with their ground state (18 atoms, 48 k-points, further k-points of its own for the field's response): 54 s on 16 vCPUs (Intel Xeon)."]}}